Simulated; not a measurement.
{"formula": "BaCaO2", "space_group": "Pnma", "property": "shifts of the vibrations at Γ with pressure", "method": {"name": "harmonic modes at Γ, from force constants by perturbation theory in r²SCAN, in cells with 2% less and more volume, with the shape and atoms relaxed", "program": "The DFT code, with our own scripts for the modes and their slopes", "known_error": "In our tests on 14 insulators without moments, half of 62 measured slopes, all under 10 cm⁻¹ per GPa, were met within 0.4, and nine in ten within 1.1."}, "notes": ["A Grüneisen parameter is −d ln ν/d ln V, and a slope is that times the frequency over the bulk modulus, both at zero pressure and 0 K.", "In our tests, two codes' Grüneisen parameters differed by up to 0.15 for lines above 170 cm⁻¹, and mostly by up to 0.4 for those from 90 to 150, and none under 90 was compared. For a line near 90 cm⁻¹ that pressure softens fast, they were −5.9 and −4.4.", "Polar modes are taken at their transverse frequencies.", "The remaining notes are on the crystal's structure and ground state.", "The gap in r²SCAN is typically 20 to 30% too narrow, by our tests."], "values": {"highest_mode_slope_cm-1_per_GPa": 7.9, "highest_mode_gruneisen_parameter": 1.3, "least_gruneisen_parameter_of_modes_from_50_cm-1": -0.4, "modes": [{"frequency_cm-1": 50, "symmetry": "B1g", "allowed_in": "Raman", "gruneisen_parameter": 3.0, "slope_cm-1_per_GPa": 1.8, "kinetic_energy_and_motion": "Ba 89%"}, {"frequency_cm-1": 61, "symmetry": "Ag", "allowed_in": "Raman", "gruneisen_parameter": 2.7, "slope_cm-1_per_GPa": 2.0, "kinetic_energy_and_motion": "Ba 84%"}, {"frequency_cm-1": 63, "symmetry": "Au", "allowed_in": "neither Raman nor infrared", "gruneisen_parameter": 3.1, "slope_cm-1_per_GPa": 2.4, "kinetic_energy_and_motion": "Ba 98%"}, {"frequency_cm-1": 67, "symmetry": "B3g", "allowed_in": "Raman", "gruneisen_parameter": 3.4, "slope_cm-1_per_GPa": 2.7, "kinetic_energy_and_motion": "Ba 99%"}, {"frequency_cm-1": 81, "symmetry": "B1u", "allowed_in": "infrared", "gruneisen_parameter": 2.1, "slope_cm-1_per_GPa": 2.1, "kinetic_energy_and_motion": "Ba 74%, Ca 19%"}, {"frequency_cm-1": 88, "symmetry": "Au", "allowed_in": "neither Raman nor infrared", "gruneisen_parameter": 1.0, "slope_cm-1_per_GPa": 1.1, "kinetic_energy_and_motion": "Ca 51%, O 47%"}, {"frequency_cm-1": 96, "symmetry": "B3u", "allowed_in": "infrared", "gruneisen_parameter": 1.9, "slope_cm-1_per_GPa": 2.1, "kinetic_energy_and_motion": "Ba 93%"}, {"frequency_cm-1": 98, "symmetry": "B2g", "allowed_in": "Raman", "gruneisen_parameter": 2.4, "slope_cm-1_per_GPa": 2.8, "kinetic_energy_and_motion": "Ba 88%"}, {"frequency_cm-1": 108, "symmetry": "B2g", "allowed_in": "Raman", "gruneisen_parameter": 1.2, "slope_cm-1_per_GPa": 1.6, "kinetic_energy_and_motion": "Ba 96%"}, {"frequency_cm-1": 110, "symmetry": "Ag", "allowed_in": "Raman", "gruneisen_parameter": 1.6, "slope_cm-1_per_GPa": 2.1, "kinetic_energy_and_motion": "Ba 93%"}, {"frequency_cm-1": 111, "symmetry": "B2u", "allowed_in": "infrared", "gruneisen_parameter": 2.3, "slope_cm-1_per_GPa": 3.1, "kinetic_energy_and_motion": "Ca 41%, Ba 33%, O 25%"}, {"frequency_cm-1": 136, "symmetry": "B1u", "allowed_in": "infrared", "gruneisen_parameter": 2.2, "slope_cm-1_per_GPa": 3.6, "kinetic_energy_and_motion": "Ca 35%, Ba 34%, O 31%"}, {"frequency_cm-1": 159, "symmetry": "B3u", "allowed_in": "infrared", "gruneisen_parameter": 2.8, "slope_cm-1_per_GPa": 5.3, "kinetic_energy_and_motion": "O 51%, Ba 31%, Ca 18%"}, {"frequency_cm-1": 165, "symmetry": "B3g", "allowed_in": "Raman", "gruneisen_parameter": 1.8, "slope_cm-1_per_GPa": 3.5, "kinetic_energy_and_motion": "O 95%"}, {"frequency_cm-1": 170, "symmetry": "B1g", "allowed_in": "Raman", "gruneisen_parameter": 2.11, "slope_cm-1_per_GPa": 4.3, "kinetic_energy_and_motion": "O 59%, Ca 31%"}, {"frequency_cm-1": 173, "symmetry": "Au", "allowed_in": "neither Raman nor infrared", "gruneisen_parameter": 1.61, "slope_cm-1_per_GPa": 3.3, "kinetic_energy_and_motion": "O 84%, Ca 16%"}, {"frequency_cm-1": 180, "symmetry": "Ag", "allowed_in": "Raman", "gruneisen_parameter": 2.75, "slope_cm-1_per_GPa": 5.9, "kinetic_energy_and_motion": "O 63%, Ca 23%"}, {"frequency_cm-1": 183, "symmetry": "B3g", "allowed_in": "Raman", "gruneisen_parameter": -0.13, "slope_cm-1_per_GPa": -0.3, "kinetic_energy_and_motion": "Ca 68%, O 31%"}, {"frequency_cm-1": 185, "symmetry": "B1u", "allowed_in": "infrared", "gruneisen_parameter": 2.32, "slope_cm-1_per_GPa": 5.2, "kinetic_energy_and_motion": "O 68%, Ba 19%"}, {"frequency_cm-1": 185, "symmetry": "B3u", "allowed_in": "infrared", "gruneisen_parameter": 2.08, "slope_cm-1_per_GPa": 4.6, "kinetic_energy_and_motion": "Ca 54%, O 41%"}, {"frequency_cm-1": 190, "symmetry": "B2u", "allowed_in": "infrared", "gruneisen_parameter": 1.05, "slope_cm-1_per_GPa": 2.4, "kinetic_energy_and_motion": "O 92%"}, {"frequency_cm-1": 195, "symmetry": "B1g", "allowed_in": "Raman", "gruneisen_parameter": -0.4, "slope_cm-1_per_GPa": -0.9, "kinetic_energy_and_motion": "O 62%, Ca 38%"}, {"frequency_cm-1": 208, "symmetry": "B3u", "allowed_in": "infrared", "gruneisen_parameter": 1.96, "slope_cm-1_per_GPa": 4.9, "kinetic_energy_and_motion": "O 78%, Ca 22%"}, {"frequency_cm-1": 217, "symmetry": "B2g", "allowed_in": "Raman", "gruneisen_parameter": 0.86, "slope_cm-1_per_GPa": 2.2, "kinetic_energy_and_motion": "Ca 55%, O 41%"}, {"frequency_cm-1": 222, "symmetry": "Ag", "allowed_in": "Raman", "gruneisen_parameter": 1.28, "slope_cm-1_per_GPa": 3.4, "kinetic_energy_and_motion": "Ca 51%, O 47%"}, {"frequency_cm-1": 246, "symmetry": "B2g", "allowed_in": "Raman", "gruneisen_parameter": 1.98, "slope_cm-1_per_GPa": 5.8, "kinetic_energy_and_motion": "Ca 77%; stretches Ca–O"}, {"frequency_cm-1": 256, "symmetry": "Ag", "allowed_in": "Raman", "gruneisen_parameter": 1.79, "slope_cm-1_per_GPa": 5.5, "kinetic_energy_and_motion": "O 71%, Ca 27%"}, {"frequency_cm-1": 265, "symmetry": "B1u", "allowed_in": "infrared", "gruneisen_parameter": 1.82, "slope_cm-1_per_GPa": 5.8, "kinetic_energy_and_motion": "Ca 53%, O 42%; stretches Ca–O"}, {"frequency_cm-1": 292, "symmetry": "B3u", "allowed_in": "infrared", "gruneisen_parameter": 0.79, "slope_cm-1_per_GPa": 2.8, "kinetic_energy_and_motion": "O 51%, Ca 46%; stretches Ca–O"}, {"frequency_cm-1": 296, "symmetry": "B2g", "allowed_in": "Raman", "gruneisen_parameter": 1.47, "slope_cm-1_per_GPa": 5.2, "kinetic_energy_and_motion": "O 74%, Ca 25%; stretches Ca–O"}, {"frequency_cm-1": 316, "symmetry": "Ag", "allowed_in": "Raman", "gruneisen_parameter": 1.69, "slope_cm-1_per_GPa": 6.4, "kinetic_energy_and_motion": "Ca 51%, O 46%; stretches Ca–O"}, {"frequency_cm-1": 333, "symmetry": "B1u", "allowed_in": "infrared", "gruneisen_parameter": 1.1, "slope_cm-1_per_GPa": 4.4, "kinetic_energy_and_motion": "Ca 56%, O 41%; stretches Ca–O"}, {"frequency_cm-1": 334, "symmetry": "B2g", "allowed_in": "Raman", "gruneisen_parameter": 0.65, "slope_cm-1_per_GPa": 2.6, "kinetic_energy_and_motion": "O 87%"}, {"frequency_cm-1": 342, "symmetry": "B3u", "allowed_in": "infrared", "gruneisen_parameter": 2.27, "slope_cm-1_per_GPa": 9.3, "kinetic_energy_and_motion": "O 87%; stretches Ca–O"}, {"frequency_cm-1": 350, "symmetry": "B2u", "allowed_in": "infrared", "gruneisen_parameter": 1.5, "slope_cm-1_per_GPa": 6.3, "kinetic_energy_and_motion": "O 67%, Ca 33%; stretches Ca–O"}, {"frequency_cm-1": 352, "symmetry": "Au", "allowed_in": "neither Raman nor infrared", "gruneisen_parameter": 1.5, "slope_cm-1_per_GPa": 6.3, "kinetic_energy_and_motion": "O 68%, Ca 32%; stretches Ca–O"}, {"frequency_cm-1": 355, "symmetry": "B3g", "allowed_in": "Raman", "gruneisen_parameter": 1.55, "slope_cm-1_per_GPa": 6.6, "kinetic_energy_and_motion": "O 74%, Ca 26%; stretches Ca–O"}, {"frequency_cm-1": 356, "symmetry": "B1g", "allowed_in": "Raman", "gruneisen_parameter": 1.54, "slope_cm-1_per_GPa": 6.6, "kinetic_energy_and_motion": "O 74%, Ca 26%; stretches Ca–O"}, {"frequency_cm-1": 359, "symmetry": "Ag", "allowed_in": "Raman", "gruneisen_parameter": 0.96, "slope_cm-1_per_GPa": 4.1, "kinetic_energy_and_motion": "O 81%, Ca 18%; stretches Ca–O"}, {"frequency_cm-1": 361, "symmetry": "Ag", "allowed_in": "Raman", "gruneisen_parameter": 1.48, "slope_cm-1_per_GPa": 6.4, "kinetic_energy_and_motion": "O 85%; stretches Ca–O"}, {"frequency_cm-1": 422, "symmetry": "B1u", "allowed_in": "infrared", "gruneisen_parameter": 1.08, "slope_cm-1_per_GPa": 5.5, "kinetic_energy_and_motion": "O 97%"}, {"frequency_cm-1": 449, "symmetry": "B2g", "allowed_in": "Raman", "gruneisen_parameter": 0.97, "slope_cm-1_per_GPa": 5.2, "kinetic_energy_and_motion": "O 94%"}, {"frequency_cm-1": 463, "symmetry": "B1u", "allowed_in": "infrared", "gruneisen_parameter": 1.25, "slope_cm-1_per_GPa": 7.0, "kinetic_energy_and_motion": "O 99%; stretches Ca–O"}, {"frequency_cm-1": 469, "symmetry": "B3u", "allowed_in": "infrared", "gruneisen_parameter": 1.04, "slope_cm-1_per_GPa": 5.9, "kinetic_energy_and_motion": "O 77%, Ca 22%; stretches Ca–O"}, {"frequency_cm-1": 503, "symmetry": "B2g", "allowed_in": "Raman", "gruneisen_parameter": 1.3, "slope_cm-1_per_GPa": 7.9, "kinetic_energy_and_motion": "O 85%; stretches Ca–O"}], "bulk_modulus_GPa": 83, "percent_change_of_axes_for_1_percent_of_volume": {"a": 0.29, "b": 0.4, "c": 0.31}}, "structure": {"cell": {"a": 6.256, "b": 3.713, "c": 12.127}, "sites": [["Ba", "4c", 0.0896, 0.25, 0.1421], ["Ca", "4c", 0.413, 0.25, 0.8926], ["O", "4c", 0.1561, 0.25, 0.752], ["O", "4c", 0.2158, 0.25, 0.4817]], "relaxed_in": "r²SCAN", "starting_structure": "a calculated one from the Materials Project"}, "ground_state": {"method": "r²SCAN", "program": "dft", "energy_above_hull_meV_per_atom": 59, "magnetic_order": "none"}, "notes_on_the_results": {"notes": ["A separate calculation of its harmonic spectrum, by frozen waves, found no imaginary mode at its own wavevectors."]}, "run_times": {"this_property": ["r²SCAN relaxation in a fixed cell, 4 runs (16 atoms, 150 k-points): from 30 s (3 steps) to 36 s (4 steps) on 4 vCPUs (AMD EPYC), summing to 2.2 min.", "r²SCAN relaxation in a fixed cell, 2 runs (16 atoms, 150 k-points): 10 s (1 step) and 18 s (4 steps) on 16 vCPUs (AMD EPYC).", "r²SCAN DFPT Γ-point phonons with their ground state, 3 runs (16 atoms, 30 k-points): 16 to 19 s each on 16 vCPUs (AMD EPYC), summing to 54 s.", "Together these used 31 vCPU-minutes."]}}